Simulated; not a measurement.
{"kind": "the pinning of a ferroelectric domain wall by a point defect", "material": "AlN", "phase": "wurtzite (P6₃mc), whose non-polar parent has flat hexagonal layers. That phase is assumed, and needn't be the stable one, nor switch in practice", "condition": "on its own relaxed lattice", "wall": "180° wall on (10-10), the zigzag inversion boundary IDB*", "defect": "As in place of N, neutral", "site": "at (0.667, 0.333, 0) of the non-polar parent's cell", "method": "Plane-wave PAW DFT at 0 K, with no applied field and no zero-point energy, in our DFT code, whose builds are named with the runs below. The main method is r²SCAN+rVV10, on whose forces the structures were relaxed. The periodic cell has 432 sites and two walls, and is 24 Å long. Its vectors are held at the clean cell's, midway through a step. The defect repeats every 12.4 Å along the wall, one to 185 Å², and every energy is for that area. One wall was put at 4 places, 2.7 Å apart. At each, the defect began on its own site, wherever the switching had carried that, and its diffusion wasn't searched. Deep in a domain the defect lies 7.2 Å or more from either wall. Each time DFT relaxed it, the learned potential PET-MAD then relaxed 11 shaken copies, and DFT tried the lowest other forms that it found, and those from the wall's other places, if any. A wall's stated distance leaves out any slide or lean of under a fifth of a step. At its lowest place, the host's moves and any empty site count from a clean cell whose wall lies only about there, which can shift them by 0.1 Å or more. A climbing elastic band joins each place to the next. It began on the clean wall's path, and on another too where PET-MAD found a lower one from other orders of the moving rows. The wall was held flat, so that all the rows of atoms in one plane reverse together, and PET-MAD proposed the band's steps. A wall that moves row by row meets lower barriers. The values in r²SCAN, PBEsol, LDA and HSE06 are single points on the main method's structures, stretched to each one's own lattice, which tend to agree better than separate relaxations would. Our DFT code's energies are on a shifted 2×2×1 k-mesh, at a cutoff of 540 eV (510 in HSE06). Its search for lower electronic states was on for each of those points, which were closed shells, without spin.", "numerical_checks": "For 55 cases in AlN, GaN and ZnO, a cell of 1.5 or 2 times the area, with longer columns, changed 54 bindings by 0.012 eV on average (7% of their mean size, and 0.15 eV at most, though some under 0.04 eV rose by half or more), and one by 0.22 eV, or 46% (GaN's N vacancy with a charge of +3, which took another form in the wider cell). But the barrier through the defect, less the clean wall's, fell in 46 of the 47 that have one, on average by about 100% of its mean size, and in nine enough to change its sign. For three defects in PbTiO₃, at 2.25 times the area, those two changes were 27% and 87%. For six at HfO₂'s Pbca wall, at twice the area, they were 7% and 104%, and for a charged vacancy the second changed sign. At another of HfO₂'s (010) walls three bindings fell by 8 to 38%, most for a charged vacancy that had held the wall partway through a step. So barriers, and such bindings, hold only for the cell that is named. Other walls of fluorites, and the niobates, hadn't been compared so. In 16 cases VASP's bindings on the same structures differed by 4% on average. Three times as many shaken copies changed none of 15 defects in AlN, HfO₂ and PbTiO₃ by over 1 meV, but shakes can miss a lower form altogether. Only fluorites can have had such starts, and the method says if they did. ", "series": ["The 180° wall on (10-10), the zigzag inversion boundary IDB*, in AlN, on its own relaxed lattice, with a defect at (0.667, 0.333, 0) of the non-polar parent's cell, in a supercell of 432 sites, changing the defect", "The 180° wall on (10-10), the zigzag inversion boundary IDB*, in AlN, with As in place of N, neutral, at (0.667, 0.333, 0) of the non-polar parent's cell, changing the cell's width"], "lab_check": "No measured barrier or binding energy was found, nor any directly measured wall energy, so those are unchecked. The main method met five of six marks on walls' structure and gap, which were set beforehand. At GaN's (10-10) wall one domain's Ga layers lie 7.5 pm along c from the other's N layers, against a measured 8 ± 1 (7% less), and the wall expands by 4.7 pm, against 0 ± 4, which is the miss (1.7% of the planes' spacing; Labat et al., doi:10.1021/acsnano.5b03857). That plane is lower than (11-20), as is seen. The gap there is unchanged within 0.4%, where luminescence suggests a fall of 0.55% (arXiv:1607.04036). That met its mark only barely, so small changes of a gap shouldn't be trusted. In GaN with 31% Sc, the steps between facing columns are 2% larger for the metals, and 15% smaller for N, than those imaged in a film that its authors modelled at that share (arXiv:2312.08645).", "doubts": ["Some of these results are doubtful; see the notes after them."], "frame": "The wall lies in the xy plane, with the domain A above it and B below, and a step moves it upwards, so that B grows. From the non-polar parent, A's cations are shifted against its anions towards +x, and B's towards −x, and at a 90° wall both towards +z as well. A row is a line of atoms along x.", "meanings": "The binding energy is how far the lowest of the wall's places lies below the defect deep in the domain that it prefers. It's about zero or negative for a defect that repels the wall. The highest climb is the largest rise from any place to a later one as the wall passes, where steps beyond those calculated are taken to have the clean barrier.", "binding_energy_eV": {"r²SCAN+rVV10": 0.051, "r²SCAN": 0.049, "PBEsol": 0.046, "LDA": 0.047, "HSE06": 0.05}, "energy_deep_in_B_less_that_deep_in_A_eV": {"r²SCAN+rVV10": 0.0, "r²SCAN": 0.0, "PBEsol": 0.0, "LDA": 0.0, "HSE06": 0.0}, "clean_wall's_barrier_eV": {"r²SCAN+rVV10": 6.034, "r²SCAN": 6.017, "PBEsol": 5.594, "LDA": 5.791, "HSE06": 5.947}, "barrier_of_the_step_through_the_defect_upwards_and_downwards_eV": {"r²SCAN+rVV10": [5.898, 5.981], "r²SCAN": [5.898, 5.965], "PBEsol": [5.432, 5.536], "LDA": [5.613, 5.725], "HSE06": [5.833, 5.897]}, "highest_climb_to_pass_the_defect_upwards_and_downwards_eV": {"r²SCAN+rVV10": [6.085, 6.11], "r²SCAN": [6.066, 6.105], "PBEsol": [5.64, 5.649], "LDA": [5.837, 5.842], "HSE06": [5.997, 6.045]}, "agreement": "The methods agree on the sign of the defect's binding energy to the wall, and span 10% of the largest value. The methods agree on the sign of the barrier of the step through the defect, as the mean of its two directions, less the clean wall's, and span 32% of the largest value. The methods agree on the sign of the highest climb to pass the defect, in the harder direction, less the clean wall's barrier, and span 47% of the largest value.", "as_the_wall_passes": {"states": ["defect deep in A", "wall 4.5 Å below the defect", "top of band 1", "wall 1.8 Å below the defect", "top of band 2", "wall 0.9 Å above the defect", "top of band 3", "wall 3.6 Å above the defect", "defect deep in B"], "energies_eV": {"r²SCAN+rVV10": [0.0, 0.008, 5.966, 0.162, 6.059, 0.078, 6.042, -0.051, 0.0], "r²SCAN": [0.0, 0.008, 5.945, 0.158, 6.056, 0.091, 6.022, -0.049, 0.0], "PBEsol": [0.0, 0.007, 5.546, 0.161, 5.593, 0.057, 5.603, -0.046, 0.0], "LDA": [0.0, 0.008, 5.736, 0.163, 5.776, 0.051, 5.796, -0.047, 0.0], "HSE06": [0.0, 0.008, 5.88, 0.162, 5.995, 0.097, 5.95, -0.05, 0.0]}}, "in_r²SCAN+rVV10": {"clean_wall_energy_mJ_per_m2": 257, "single_domain": {"lattice_Å": {"a": 3.104, "c": 4.973}, "change_of_polarisation_as_the_wall_passes_by_Berry_phases_µC_per_cm2": 269.7}, "deep_in_A": {"As in place of N": {"distances_to_the_nearest_counter_ions_Å": [2.23, 2.23, 2.23, 2.27, 3.06], "Bader_charge": -2.31}, "furthest_move_of_a_host_atom": "Al, by 0.41 Å"}, "deep_in_B": {"As in place of N": {"distances_to_the_nearest_counter_ions_Å": [2.23, 2.23, 2.23, 2.27, 3.06], "Bader_charge": -2.31}, "furthest_move_of_a_host_atom": "Al, by 0.41 Å"}, "at_the_lowest_of_the_wall's_places": {"As in place of N": {"distances_to_the_nearest_counter_ions_Å": [2.23, 2.23, 2.24, 2.27, 3.05], "Bader_charge": -2.31}, "furthest_move_of_a_host_atom": "Al, by 0.41 Å"}}, "from_the_last_filled_level_to_the_first_empty_one_on_the_k-mesh_deep_in_A_deep_in_B_and_at_the_lowest_place_eV": {"r²SCAN+rVV10": [4.35, 4.35, 4.33], "HSE06": [4.96, 4.96, 4.94], "with_the_walls_and_no_defect": {"r²SCAN+rVV10": 5.18, "HSE06": 5.93}}, "structure_in_r²SCAN+rVV10": {"about": "The atoms within 3.9 Å of the defect at the lowest of the wall's places, in Å from it.", "atoms": ["As 0.000 0.000 0.000", "Al -0.741 1.803 -1.079", "Al -0.741 -1.804 -1.079", "Al -0.762 0.000 2.108", "Al 2.268 0.000 -0.031", "Al -3.054 0.000 -0.038", "N 2.558 0.000 1.838", "N 2.556 -1.605 -0.960", "N 2.556 1.605 -0.961", "N -0.066 -1.595 2.738", "N -0.066 1.595 2.738", "N -0.042 3.190 -0.042", "N -0.042 -3.190 -0.042", "N -2.611 0.000 1.834", "N -2.607 -1.610 -0.967", "N -2.608 1.610 -0.968", "N -0.041 1.608 -2.802", "N -0.041 -1.609 -2.802", "Al 1.865 -1.541 2.645", "Al 1.865 1.542 2.645", "Al 1.861 -3.100 -0.046", "Al 1.861 3.101 -0.046", "Al -0.638 -3.097 1.767", "Al -0.638 3.098 1.767", "Al 1.865 1.561 -2.719", "Al 1.865 -1.561 -2.719", "Al -0.631 0.000 -3.615"]}, "notes_on_the_results": {"doubts": ["The lowest place is at an end of the range, so a deeper one may lie beyond it."]}, "run_times": ["r²SCAN+rVV10 relaxation of the unit cell in our DFT code, with starts or steps proposed by the learned potential PET-MAD, and its Berry phases (4 atoms): 26 s on 8 vCPUs (AMD EPYC).", "r²SCAN+rVV10 relaxations and elastic bands of a clean wall in our DFT code, with starts or steps proposed by the learned potential PET-MAD (36 atoms): 259 s on 8 vCPUs (AMD EPYC).", "r²SCAN+rVV10 single points in our DFT code, with a search for lower electronic states (36 atoms): 39 s on 8 vCPUs (AMD EPYC).", "r²SCAN+rVV10 relaxations and elastic bands of the clean wall in the defect's cell, in our DFT code, with starts or steps proposed by the learned potential PET-MAD (432 atoms): 4,038 s on 32 vCPUs (AMD EPYC).", "r²SCAN+rVV10 relaxations of the defect with the wall at one place, in our DFT code, with starts or steps proposed by the learned potential PET-MAD, 6 runs (432 atoms): 360 to 817 s each on 16 vCPUs (AMD EPYC, Intel Xeon).", "r²SCAN+rVV10 relaxations in our DFT code, where the defect's forms at the wall's places differed, from each other's (432 atoms): 1,838 s on 16 vCPUs (Intel Xeon).", "r²SCAN+rVV10 elastic bands of one step of the wall, in our DFT code, with starts or steps proposed by the learned potential PET-MAD, 3 runs (432 atoms): 3,811 to 6,016 s each on 16 vCPUs (AMD EPYC, Intel Xeon).", "r²SCAN+rVV10 single points in our DFT code, with a search for lower electronic states, 2 runs (432 atoms): 626 to 3,898 s each on 16 vCPUs (AMD EPYC, Intel Xeon).", "r²SCAN relaxation of the unit cell in our DFT code, with starts or steps proposed by the learned potential PET-MAD, and its Berry phases (4 atoms): 22 s on 8 vCPUs (AMD EPYC).", "r²SCAN single points in our DFT code, with a search for lower electronic states, 2 runs (432 atoms): 438 to 1,363 s each on 16 vCPUs (AMD EPYC).", "PBEsol relaxation of the unit cell in our DFT code, with starts or steps proposed by the learned potential PET-MAD, and its Berry phases (4 atoms): 20 s on 8 vCPUs (AMD EPYC).", "PBEsol single points in our DFT code, with a search for lower electronic states, 2 runs (432 atoms): 320 to 908 s each on 16 vCPUs (AMD EPYC).", "LDA relaxation of the unit cell in our DFT code, with starts or steps proposed by the learned potential PET-MAD, and its Berry phases (4 atoms): 17 s on 8 vCPUs (AMD EPYC).", "LDA single points in our DFT code, with a search for lower electronic states, 2 runs (432 atoms): 318 to 1,139 s each on 16 vCPUs (AMD EPYC).", "HSE06 relaxation of the unit cell in our DFT code, with starts or steps proposed by the learned potential PET-MAD (4 atoms): 19 s on 8 vCPUs (AMD EPYC).", "HSE06 single points in our DFT code, with a search for lower electronic states (432 atoms): 184 s on one H200.", "HSE06 single points in our DFT code, with a search for lower electronic states (432 atoms): 398 s on one H100."]}